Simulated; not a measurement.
{"formula": "C13H21NaO4", "space_group": "P1", "property": "spontaneous polarisation and its reversal", "method": {"name": "r²SCAN+rVV10, with a search for a non-polar structure from which the Berry phase could be followed, at 0 K", "program": "The DFT code, with our own scripts for that search", "known_error": "The search can miss a real ferroelectric, as in our tests it did NaNO₂, which reverses by turning its groups."}, "notes": ["The remaining notes are on the crystal's structure and ground state.", "The gap in r²SCAN+rVV10 is typically 20 to 30% too narrow, by our tests."], "caution": "The crystal's structure or ground state is in some doubt; see the notes after the results.", "values": {"spontaneous_polarisation_μC_per_cm2": null, "switching_barrier_upper_bound_meV_per_atom": null, "polar_well_depth_upper_bound_meV_per_atom": null, "ideal_switching_field_upper_bound_MV_per_cm": null}, "structure": {"cell": {"a": 5.64, "b": 5.942, "c": 23.288, "alpha": 93.11, "beta": 93.32, "gamma": 118.31}, "sites": [["Na", "1a", -0.0284, 0.0068, -0.0002], ["Na", "1a", 0.3734, 0.2493, 0.1198], ["H", "1a", 0.0047, 0.5164, 0.0071], ["H", "1a", 0.002, 0.4262, 0.07], ["H", "1a", 0.005, 0.7767, 0.8061], ["H", "1a", 0.0255, 0.0141, 0.2028], ["H", "1a", 0.1175, 0.1047, 0.2775], ["H", "1a", 0.2727, 0.8385, 0.6004], ["H", "1a", 0.246, 0.3393, 0.6079], ["H", "1a", 0.3376, 0.2903, 0.2279], ["H", "1a", 0.3385, 0.1571, 0.4503], ["H", "1a", 0.3759, 0.0572, 0.7004], ["H", "1a", 0.3193, 0.0263, 0.8817], ["H", "1a", 0.4106, 0.2033, 0.7896], ["H", "1a", 0.4664, 0.4917, 0.6712], ["H", "1a", 0.3599, 0.7692, 0.1142], ["H", "1a", 0.5114, 0.9184, 0.5156], ["H", "1a", 0.4574, 0.8697, 0.0548], ["H", "1a", 0.4477, 0.4838, 0.0076], ["H", "1a", 0.5494, 0.3215, 0.6184], ["H", "1a", 0.518, 0.7096, 0.2555], ["H", "1a", 0.5509, 0.7661, 0.4524], ["H", "1a", 0.5533, 0.3639, 0.403], ["H", "1a", 0.5813, 0.548, 0.8681], ["H", "1a", 0.6009, 0.331, 0.0225], ["H", "1a", 0.7283, 0.4153, 0.5286], ["H", "1a", 0.728, 0.0545, 0.334], ["H", "1a", 0.828, 0.9367, 0.5054], ["H", "1a", 0.7731, 0.16, 0.8472], ["H", "1a", 0.7417, 0.4801, 0.317], ["H", "1a", 0.8044, 0.2418, 0.9221], ["H", "1a", 0.7726, 0.2291, 0.242], ["H", "1a", 0.8323, 0.9694, 0.895], ["H", "1a", 0.8806, 0.2007, 0.4233], ["H", "1a", 0.9461, 0.5955, 0.4775], ["H", "1a", 0.7852, 0.9266, 0.1013], ["H", "1a", 0.8645, 0.1004, 0.6729], ["H", "1a", 0.8337, 0.4295, 0.7269], ["H", "1a", 0.8947, 0.8935, 0.7203], ["H", "1a", 0.961, 0.8427, 0.5948], ["H", "1a", 1.0418, 0.4196, 0.5234], ["H", "1a", 0.9019, 0.7475, 0.1153], ["H", "1a", 0.9538, 0.8274, 0.3962], ["H", "1a", 1.0218, 0.6624, 0.646], ["C", "1a", 0.0086, 0.0802, 0.7032], ["C", "1a", -0.0151, 0.3444, 0.2343], ["C", "1a", -0.0008, 0.4555, 0.7576], ["C", "1a", -0.018, 0.4536, 0.1763], ["C", "1a", 0.1153, 0.841, 0.6252], ["C", "1a", 0.0791, 0.8015, 0.3656], ["C", "1a", 0.1104, 0.291, 0.7518], ["C", "1a", 0.0958, 0.6519, 0.8022], ["C", "1a", 0.1138, 0.5657, 0.2812], ["C", "1a", 0.1245, 0.1783, 0.2353], ["C", "1a", 0.2322, 0.0745, 0.6695], ["C", "1a", 0.3202, 0.3285, 0.7927], ["C", "1a", 0.3087, 0.6918, 0.8421], ["C", "1a", 0.3831, 0.3212, 0.6403], ["C", "1a", 0.3574, 0.9662, 0.3716], ["C", "1a", 0.3363, 0.8018, 0.9471], ["C", "1a", 0.3922, 0.7331, 0.2864], ["C", "1a", 0.4178, 0.5246, 0.8372], ["C", "1a", 0.4212, 0.9118, 0.8893], ["C", "1a", 0.4887, 0.1773, 0.4202], ["C", "1a", 0.511, 0.9291, 0.3308], ["C", "1a", 0.6518, 0.9367, 0.4833], ["C", "1a", 0.7338, 0.1833, 0.4541], ["C", "1a", 0.7259, 0.0807, 0.8888], ["C", "1a", 0.8705, 0.4169, 0.4983], ["C", "1a", 0.9589, 0.6052, 0.321], ["O", "1a", 0.0946, 0.7285, 0.957], ["O", "1a", 0.1683, 0.4885, 0.1441], ["O", "1a", 0.4212, 0.3214, 0.0212], ["O", "1a", 0.4807, 0.9244, 0.0962], ["O", "1a", 0.508, 0.7854, 0.9816], ["O", "1a", 0.7974, 0.509, 0.1641], ["O", "1a", 0.9207, 0.3665, 0.0302], ["O", "1a", 0.942, 0.9006, 0.095]], "relaxed_in": "r²SCAN+rVV10", "starting_structure": "a measured one from the Crystallography Open Database"}, "ground_state": {"method": "r²SCAN+rVV10", "program": "dft", "energy_above_hull_meV_per_atom": 70, "magnetic_order": "none"}, "notes_on_the_results": {"notes": ["No polarisation is given. It would be the change from a non-polar structure that lies halfway between the crystal and a copy with its whole polarisation reversed. No such structure was found in the crystal's own cell that the atoms could reach by moving directly, without colliding. A non-polar structure that leads to no such copy may still lie nearby. Each atom is taken straight to a nearby place of its kind in the reversed copy, so routes on which a group turns far, and most on which layers slide, aren't tried.", "The remaining notes are on the crystal's structure and ground state.", "The crystal's relaxation moved far from the starting structure.", "Its volume ends 7% smaller than in the measured structure from which it began. The calculation leaves out thermal and zero-point expansion."]}}